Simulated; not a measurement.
{"formula": "CaMg2AsN", "space_group": "P4/mmm", "property": "refractive index and optical absorption", "method": {"name": "r²SCAN by independent particles, moved to HSE06's gap, without excitons, local fields, phonons or spin–orbit coupling", "program": "dft", "known_error": "In our tests on 54 crystals with direct gaps over 1.2 eV, it missed the refractive index measured below the gap by 3% on average, while Abbe numbers were about a quarter too high, and absorption near the edge was often only half the measured."}, "caution": "Some of these results are doubtful; see the notes after them.", "structure": {"cell": {"a": 4.237, "c": 4.75}, "sites": [["Ca", "1a", 0, 0, 0], ["Mg", "2e", 0, 0.5, 0.5], ["As", "1c", 0.5, 0.5, 0], ["N", "1b", 0, 0, 0.5]], "relaxed_in": "r²SCAN", "starting_structure": "a calculated one from the Alexandria database"}, "values": {"refractive_index_at_long_wavelengths": 3.16, "electronic_permittivity": 10.0, "refractive_index_at_589_nm": 3.29, "refractive_index_at_589_nm_by_polarisation": {"across c": 3.23, "along c": 3.41}, "birefringence_at_long_wavelengths": 0.42, "birefringence_at_589_nm": 0.18, "abbe_number": null, "onset_of_direct_absorption_at_1_per_μm_eV": 0.71, "onset_above_band_gap_eV": 0.09, "onset_of_direct_absorption_at_10_per_μm_eV": 1.9, "direct_absorption_at_589_nm_per_μm": 12, "efficiency_of_an_ideal_solar_cell_0.5_μm_thick_by_direct_absorption_percent": 19.0}, "ground_state": {"method": "r²SCAN", "program": "dft", "energy_above_hull_meV_per_atom": 92, "magnetic_order": "none"}, "notes_on_the_results": {"notes": ["Every transition is moved up by 0.17 eV, which makes the least direct gap 0.62 eV, as in HSE06. That is also its band gap.", "The transition across r²SCAN's least direct gap, at Γ, is allowed: its Kane energy 2|p|²/m is 2.02 eV, as a mean over polarisations (3.0 across c and 0.00 along c). That is summed over the 2 transitions within about 0.03 eV of the lowest. Another strong transition lies only 0.06 eV higher, and isn't counted.", "Some polarisation reaches 1 per μm at 0.70 eV, and at 0.80 eV all of them do, a spread of 0.11 eV. By axis, it is first reached at 0.80 eV across c and 0.70 eV along c.", "Up to 8 eV, the mean ε₂, smoothed by 0.1 eV, has a peak of 14 at 4.7 eV.", "Light of 589 nm lies above the direct gap, so the index there is the real part of a complex one, which we haven't tested and which can change fast with the wavelength. The mean index rises by 0.1039 from 656 to 486 nm, for an Abbe number of 22.0, which doesn't count, since the crystal absorbs at or near those wavelengths.", "Sunlight (AM1.5G) offers 61.4 mA/cm² above the band gap of 0.62 eV, of which a film 500 nm thick on a mirror, with no reflection at its front, absorbs 58.4. With only the radiative loss of a perfect absorber with that gap, a film's efficiency would be 19.0%.", "Spin–orbit coupling, which is left out, narrows the band gap by 0.08 eV, and may move the onsets by as much.", "The onsets share the error of HSE06's gap. In our tests on 27 semiconductors to which it gave under 1 eV, HSE06 missed the measured gap by 0.2 eV on average.", "The remaining notes are on the crystal's structure and ground state.", "In r²SCAN, a gap as narrow as this crystal's is often half the real one, or less."]}, "run_times": {"this_property": ["HSE06 single point with band energies (5 atoms, 216 k-points, bands at 1 k-point): 13 s on 16 vCPUs (AMD EPYC).", "r²SCAN single point with independent-particle optics (5 atoms, 360 k-points, 180-point k-mesh for the optics, 48 bands, k·p interpolation between the k-points): 24 s on 4 vCPUs (AMD EPYC).", "r²SCAN single point with independent-particle optics (5 atoms, 360 k-points, 1 k-point for the optics, 12 empty bands): 7 s on 4 vCPUs (AMD EPYC).", "Together these used 5.5 vCPU-minutes."]}}